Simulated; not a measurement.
{"property": "capture of carriers at a defect's level", "host": "monoclinic HfO₂", "formula": "HfO2", "space_group": "P2_1/c", "defect": "S on a site of O", "symbol": "S_O", "level": "(+8/+7)", "lies_on": "site 2 of O's 2 kinds (3 Hf at a mean 2.08 Å in the crystal)", "series": ["Capture at the levels of S_O in monoclinic HfO₂", "Capture at the (+8/+7) level of S_O in monoclinic HfO₂, alone and with a neighbouring defect", "Capture at the (+8/+7) level of defects on a site of O in monoclinic HfO₂", "Capture at the (+8/+7) level of S on an anion's site, in several hosts"], "method": "Every value is calculated by DFT, and not measured, in our plane-wave PAW DFT code. Each is under its method's name: the screened hybrid HSE06; DD-r²SCAN, which is r²SCAN with a share of 1/ε∞ = 0.22 of unscreened exact exchange; the middle-range hybrid HISS; or plain r²SCAN, whose gap is too narrow. The cell has 144 sites, on r²SCAN's lattice, with one mean-value k-point and smooth cutoffs centred on 510 eV (HSE06 and HISS) and 540 eV (DD-r²SCAN and r²SCAN). Each charge's start came from a search of many sites, shapes and spins in r²SCAN and HSE06, on an earlier build. HSE06 relaxed those starts. To find two states that a downhill path joins, one charge's structure is then given the other charge and relaxed. Each method relaxed both states at those spins, and followed each along the line through the minima, with closed shells kept unpolarised. Lower electronic states were searched for at both minima's structures, and not at the other points. The points take a looser SCF tolerance than the default, which moved a test's energy by under 0.2 meV. Where the carrier leaves its orbital on the defect, the difference of the two curves is extended as a straight line. Levels have Kumagai and Oba's correction (Phys. Rev. B 89, 195205), and count from that method's own band edges. The ions beyond the cell are added, as a second vibration that a point charge displaces, to the relaxation energies, Huang–Rhys factors, light, barriers and cross-sections. Cross-sections follow Alkauskas, Yan and Van de Walle (Phys. Rev. B 90, 075202), on each method's anharmonic curves. All take HSE06's electron–phonon coupling with the bands within 26 meV of the edge, uncorrected for the cell's charge, and a point charge's Sommerfeld factor at HSE06's harmonic mean mass. That analysis is by our own code. There is no spin–orbit coupling, dispersion term, vibrational entropy or narrowing of the gap by vibrations.", "lab_check": {"result": "This kind missed most of the marks that were set before it was compared with measurements. Only its levels passed. The figures are HSE06's, mostly for Si, Ge and GaN, and no gate oxide or silicon nitride was checked.", "levels": "Passed in HSE06 and DD-r²SCAN, and missed in the other two. 55 of 57 were found, and missed by 0.13 eV on average (10% of the gap), and by up to 0.67. DD-r²SCAN's missed by 0.13, HISS's by 0.18 and r²SCAN's by 0.28. Differences within a host missed by 0.14 eV, which is 90% of their mean size, though those over 0.2 eV had the right sign in 93% of pairs. The only three in oxides (Ga₂O₃ and ZnO) were all about 0.4 eV too shallow (34 to 71% of their depth). HSE06's gaps of GaN and AlN are 8% too narrow, and the other hybrids' 5 to 16% too wide. Oxides' gaps may be further off.", "relaxation_energies": "Missed. 20 were too large by 0.17 eV on average (53% of the measured mean), as an offset and not a factor, and the other hybrids' were larger still. In GaN about 0.07 eV of that comes from how the measured ones are defined. Changes within a host were good to 28%, and those over 0.1 eV had the right sign in 96% of pairs. Ten phonon energies were 37% too low, largely as they leave out the ions beyond the cell.", "light": "Missed. All 16 energies were too low, by 0.45 eV on average (17%; DD-r²SCAN's missed by 12% and HISS's by 11%) and by up to 1.3 in ZnO, though changes over 0.2 eV within a host all had the right sign. Ten widths in GaN were within 11% on average, but their order was unreliable.", "cross_sections": "Missed badly. 30 of 44 got a value. The 16 that release under three times their relaxation energy were off by a median factor of 10, and by up to 10⁵. The other 14 were off by a median factor of about 6,000, and by up to 10¹⁰ or more, nearly all too low, as were all 7 at attractive centres.", "barriers": "Missed. The cross-sections' own had a value for only 11, which missed by 0.02 eV on average, or as much as their size. Of the 16 classical barriers on the curves, 8 were under 0.1 eV, and the rest were 0.12 to 2.3 eV. So a high barrier or a small cross-section here doesn't show that the real capture is slow."}, "known_error": "A random sample, of 69 levels of 25 defects, was repeated in HSE06 in a cell about twice as large, at one k-point. In gaps over 2 eV the levels moved by 0.3% of the gap on average, the relaxation energies by 1.5% of their mean and the barriers by 5% of theirs. In narrower gaps those were 1.3%, 7% and 27%, the last mostly in a few cases. Cross-sections typically moved under twofold, but at worst by over 10⁵ (in Ge). By the later, fuller set of those repeats, about one in nine distances between the minima, and one in seven Huang–Rhys factors, moved by 10% or more. Searching 26 crossings in all coordinates changed their barriers by about 20% of their mean, and lowered 5 by over 0.1 eV. In a small cell, VASP's HSE06 repeated 172 sums of the two relaxation energies to 0.3% of their mean in the wider gaps, and to 0.5% in the narrower. In one more it ended in another electronic state, and was 55% higher. A barrier that rests on an extended curve is rough. Searching 61 defects again, with three times the random moves, found a lower state at 7 of their 183 stable charges (4%).", "definitions": "Q is the mass-weighted distance along the straight line from the higher charge's minimum (x = 0) to the lower's (x = 1). A charge's relaxation energy is its energy at the other's structure above its own minimum. Its phonon energy is from the cell's curvature along Q about that minimum, and its Huang–Rhys factor counts the phonons in its relaxation. A barrier on the curves is the least classical energy at which the two states meet, with the carrier at its band's edge. Tunnelling or a crossing off the line can make a real activation energy far lower, and a repulsive centre's field adds to it. Marcus's is (released − λ)²/4λ, for the mean relaxation energy λ, where the two are within twofold. A capture is inverted if it releases more than the final charge's relaxation energy. Light's energies are vertical ones, between the level and that band's edge. They're given where they lie in the gap and both charges keep the carrier on the defect, and don't show that it glows. A width is at half height, for a Gaussian. It takes one vibration along the line for all those in the cell, and so is narrower than they would give wherever soft and stiff ones both take part. A cross-section is for direct capture by many phonons alone, into one final structure, and is the coefficient over √(3kT/m), with the density-of-states mass. It leaves out capture through excited or hydrogen-like states, other vibrations, Auger capture and light, so a real one can be far larger. The carrier is taken to be in its band, though many oxides trap holes by themselves. A host's atom between the sites, with an empty site beside it, has sometimes just swung aside by about 1 Å, with its bonds whole. A small v is a vacancy.", "notes_with_values_in_HSE06_unless_they_name_another_method": ["In this host HSE06 traps a hole with no defect, about 0.11 eV from its band's edge. So a defect binds one only by as much as its level is deeper than that.", "Some of these results are doubtful; see the notes after them."], "band_gap_eV": {"HSE06": 5.72, "DD-r²SCAN": 6.58, "HISS": 6.58, "r²SCAN": 4.59}, "level_above_valence_band_eV": {"HSE06": 1.34, "DD-r²SCAN": 1.78, "HISS": 1.94, "r²SCAN": 0.39}, "distance_between_the_minima_u½Å": {"HSE06": 5.89, "DD-r²SCAN": 5.86, "HISS": 5.71, "r²SCAN": 6.23}, "longest_move_of_an_atom_Å": {"HSE06": 0.69, "DD-r²SCAN": 0.68, "HISS": 0.71, "r²SCAN": 0.68}, "part_of_each_relaxation_energy_from_ions_beyond_the_cell_eV": 0.28, "states": [{"charge": 8, "net_spin_μB": 0, "structure_in_HSE06": "One S lies between the sites, with 4 O at 1.46 to 1.48 Å and 4 Hf at 2.80 to 3.10 Å. A 3-fold site of O is empty, 2.48 Å from the S. Of the host's other atoms, these have drawn apart: Hf–O from 2.14 to 2.79 Å, Hf–O from 2.14 to 2.85 Å, Hf–O from 2.04 to 2.79 Å and Hf–O from 2.16 to 2.95 Å.", "relaxation_is_a_rough_one_from_an_extended_curve_in": "r²SCAN", "relaxation_energy_eV": {"HSE06": 3.02, "DD-r²SCAN": 3.24, "HISS": 3.3, "r²SCAN": 3.26}, "phonon_energy_meV": {"HSE06": 33, "DD-r²SCAN": 35, "HISS": 33, "r²SCAN": 36}, "Huang_Rhys_factor": {"HSE06": 86.0, "DD-r²SCAN": 88.0, "HISS": 94.0, "r²SCAN": 85.0}}, {"charge": 7, "net_spin_μB": 1, "structure_in_HSE06": "One O lies between the sites, with 1 S at 1.50 Å, 1 Hf at 2.15 Å and 5 O at 2.37 to 2.72 Å. One S lies between the sites, with 4 O at 1.50 to 1.85 Å and 5 Hf at 2.78 to 3.05 Å. A 3-fold site of O is empty, 1.38 Å from the O and 2.37 Å from the S. A 3-fold site of O is empty, 1.63 Å from the O and 2.51 Å from the S. The two empty sites are 2.83 Å apart. Those two atoms are 1.50 Å apart.", "relaxation_energy_eV": {"HSE06": 2.69, "DD-r²SCAN": 2.74, "HISS": 2.74, "r²SCAN": 2.72}, "phonon_energy_meV": {"HSE06": 31, "DD-r²SCAN": 31, "HISS": 34, "r²SCAN": 26}, "Huang_Rhys_factor": {"HSE06": 82.0, "DD-r²SCAN": 83.0, "HISS": 76.0, "r²SCAN": 99.0}}], "electron_capture": {"reaction": "S_O(+8) + e⁻ → S_O(+7)", "centre": "attractive", "energy_released_eV": {"HSE06": 4.38, "DD-r²SCAN": 4.8, "HISS": 4.64, "r²SCAN": 4.19}, "barrier_rests_on_an_extended_curve_in": "HSE06, DD-r²SCAN, HISS and r²SCAN", "barrier_on_the_curves_eV": {"HSE06": 0.01, "DD-r²SCAN": 0.03, "HISS": 0.0, "r²SCAN": "0.0 to 0.3, by where the extension begins"}, "Marcus's_barrier_eV": {"HSE06": 0.21, "DD-r²SCAN": 0.27, "HISS": 0.22, "r²SCAN": 0.12}, "emitted_light_eV": {"HSE06": 1.7, "DD-r²SCAN": 2.06, "HISS": 1.9, "r²SCAN": 1.48}, "doubts_on_the_cross_section": "A value over 2.7e-14 cm² passes what s-wave scattering allows at 300 K, so it only shows that the capture is very fast.", "direct_multiphonon_cross_section_at_300_K_cm²": {"HSE06": 4.7e-13, "DD-r²SCAN": 2.8e-13, "HISS": 4.8e-13}, "its_range_among_the_hybrids_in_decades": 0.2, "in_HSE06": {"coupling_eV_per_u½Å": 0.012, "coupling_taken_at": "S_O(+7)", "Sommerfeld_factor_at_300_K": 84.0, "coefficient_at_300_K_cm³_per_s": 4.4e-06, "cross_section_cm²": {"150 K": 9.6e-13, "450 K": 2.9e-13}, "its_activation_energy_near_300_K_eV": -0.03}}, "hole_capture": {"reaction": "S_O(+7) + h⁺ → S_O(+8)", "centre": "repulsive", "energy_released_eV": {"HSE06": 1.34, "DD-r²SCAN": 1.78, "HISS": 1.94, "r²SCAN": 0.39}, "Marcus's_barrier_eV": {"HSE06": 0.2, "DD-r²SCAN": 0.12, "HISS": 0.1, "r²SCAN": 0.56}, "absorbed_light_that_frees_the_carrier_eV": {"HSE06": 4.02, "DD-r²SCAN": 4.52, "HISS": 4.68, "r²SCAN": 3.11}, "no_cross_section": "No usable electron–phonon coupling was obtained."}, "agreement_between_methods": {"the_level_lies": {"in the gap's lower half": "HSE06, DD-r²SCAN, HISS and r²SCAN"}, "the_lower_barrier_on_the_curves_is": {"the electron's": "HSE06, DD-r²SCAN and HISS"}, "the_electron's_capture_is": {"inverted": "HSE06, DD-r²SCAN, HISS and r²SCAN"}, "the_hole's_capture_is": {"not inverted": "HSE06, DD-r²SCAN, HISS and r²SCAN"}, "range_of_λ_among_the_hybrids_as_percent_of_its_mean": 6}, "atoms_in_HSE06": {"orbital_that_takes_the_carrier": "By Löwdin's projections at x = 0.5 and one k-point, which can make like atoms differ, it has 39% on S1 (mostly p), 20% on O4 (mostly p) and 16% on O1 (mostly p), and 2% on the half of the atoms that is furthest from the defect.", "bonds_and_near_distances_that_change_most_Å_from_+8_to_+7": ["Hf5–O2 2.790 → 3.405", "Hf7–O4 2.951 → 2.487", "Hf5–S1 3.104 → 3.516", "Hf6–O2 2.847 → 3.256", "O2–Hf1 3.364 → 2.959", "Hf2–S1 3.401 → 3.019"], "columns": "atom | place at x = 0, in Å from the defect's middle | move to x = 1, in Å | moments at x = 0 and 1, in μB | Bader charges likewise", "nearest_atoms": ["S1 | -0.04 -1.12 0.53 | 0.22 0.29 0.27 | 0.00 0.32 | 4.14 2.95", "O1 | -0.25 0.01 1.43 | -0.19 0.17 0.39 | 0.00 0.17 | -1.44 -1.34", "O2 | -0.50 -0.81 -0.81 | 0.23 0.58 0.31 | 0.00 0.03 | -1.45 -1.40", "O3 | -0.83 -2.21 1.11 | 0.10 0.19 -0.10 | 0.00 0.02 | -1.45 -1.43", "O4 | 1.36 -1.59 0.37 | 0.22 -0.23 -0.26 | 0.00 0.27 | -1.46 -1.18", "O5 | 2.06 0.77 0.14 | 0.10 -0.06 0.13 | 0.00 0.03 | -1.41 -1.40", "Hf1 | -1.89 2.25 -0.85 | 0.02 -0.02 0.01 | 0.00 0.00 | 2.75 2.76", "Hf2 | 0.92 2.03 1.39 | -0.01 0.00 0.04 | 0.00 0.00 | 2.74 2.74", "O6 | -0.90 2.63 0.98 | 0.01 0.06 0.00 | 0.00 0.00 | -1.35 -1.35", "Hf3 | 1.59 -0.29 -1.59 | 0.02 -0.07 0.06 | 0.00 0.01 | 2.65 2.68", "O7 | 0.42 0.39 -2.98 | 0.03 -0.08 0.01 | 0.00 0.00 | -1.33 -1.35", "O8 | -0.46 3.51 -1.56 | 0.00 0.01 0.00 | 0.00 0.00 | -1.35 -1.35", "O9 | 1.39 -2.04 2.83 | -0.02 0.07 -0.10 | 0.00 0.03 | -1.41 -1.38", "Hf4 | -2.52 -0.80 1.94 | 0.04 -0.01 -0.01 | 0.00 0.01 | 2.73 2.74", "Hf5 | -1.83 -3.26 -0.82 | 0.01 0.01 0.04 | 0.00 0.00 | 2.75 2.75", "Hf6 | -1.32 -0.74 -3.54 | 0.03 0.01 -0.01 | 0.00 0.00 | 2.79 2.78", "Hf7 | 3.57 -3.07 -0.91 | -0.06 0.03 0.04 | 0.00 0.02 | 2.77 2.77"]}, "curves_in_HSE06": {"columns": "x | Q in u½Å | the cell's energy in eV above its own minimum, of S_O(+8) | of S_O(+7). Brackets mark a point that the curve leaves out, as one charge's electrons are changing their state there or before it, and a dash one that wasn't obtained.", "points": ["-0.68 | -3.99 | 2.633 | (5.059)", "-0.51 | -3.02 | 1.423 | (3.835)", "-0.35 | -2.05 | 0.619 | (3.023)", "-0.18 | -1.08 | 0.163 | (2.567)", "0.00 | 0.00 | 0.000 | (2.402)", "0.17 | 0.98 | 0.120 | (2.415)", "0.33 | 1.96 | 0.447 | 1.813", "0.50 | 2.94 | 0.931 | 1.049", "0.67 | 3.92 | 1.514 | 0.460", "0.83 | 4.91 | 2.135 | 0.112", "1.00 | 5.89 | 2.734 | 0.000", "1.18 | 6.97 | (3.257) | 0.126", "1.41 | 8.28 | (3.707) | 0.577", "1.65 | 9.70 | – | (1.305)", "2.08 | 12.24 | – | (3.185)"]}, "host_crystal": {"primitive_cell_Å": ["5.1136 0.0000 -0.0068", "0.0000 5.1816 0.0000", "-0.8647 0.0000 5.2237"], "supercell_matrix": [[-1, 2, -1], [1, 2, 1], [2, -1, -1]], "nearest_image_Å": 12.4, "means_over_directions_in_r²SCAN": {"optical_permittivity": 4.55, "static_permittivity": 17.6, "mean_longitudinal_optical_phonon_meV": 83}, "masses_of_one_band_and_valley_in_HSE06": {"electron": {"density_of_states": 1.6, "harmonic_mean": 1.3}, "hole": {"density_of_states": 3.1, "harmonic_mean": 2.7}}}, "notes_on_the_results": {"notes_with_values_in_HSE06_unless_they_name_another_method": ["In S_O(+8), S has left its site.", "The search for starts, in HSE06 or r²SCAN, met a state well under its own lowest S_O(+8), at this charge or another, in which the host had rearranged further or another defect had formed. That state wasn't taken as a start.", "In S_O(+7), S has left its site.", "S_O(+7) is never the lowest charge (a negative U), by at least 0.92 eV: +8 and +6 are equal at 0.42 eV from the valence band's edge.", "When the lowest S_O(+8) was given an electron, it relaxed to a state 0.49 eV above the lowest S_O(+7).", "In HSE06, DD-r²SCAN, HISS and r²SCAN the charge correction of S_O(+8) is large or fits poorly, so the level is less sure.", "In HSE06, DD-r²SCAN, HISS and r²SCAN the charge correction of S_O(+7) is large or fits poorly, so the level is less sure.", "In HSE06, DD-r²SCAN, HISS and r²SCAN the carrier changes its orbital on the defect between the minima. The curves keep to one orbital, so barriers beyond that change are less sure.", "In HSE06, DD-r²SCAN, HISS and r²SCAN an atom moves by over 0.6 Å, so one straight vibration describes the change only roughly.", "In r²SCAN the range of the electron's barrier includes an extension from a point at which two orbitals seem to mix, which tends to be too high."]}, "run_times": ["HSE06 relaxation and search for lower electronic states in our DFT code, 4 runs (144 atoms): 27 to 47 s each on one H200.", "HSE06 in our DFT code: both charges' relaxations, the points of both curves, and the searches for lower electronic states (144 atoms): 369 s on one H200.", "HSE06 relaxation of the perfect supercell, and band edges in the primitive cell, in our DFT code (144 atoms): 19 s on one H200.", "HSE06 electron–phonon couplings with the band edges in our DFT code (144 atoms): 167 s on one H200.", "DD-r²SCAN in our DFT code: both charges' relaxations, the points of both curves, and the searches for lower electronic states (144 atoms): 349 s on one H200.", "DD-r²SCAN relaxation of the perfect supercell, and band edges in the primitive cell, in our DFT code (144 atoms): 17 s on one H200.", "HISS in our DFT code: both charges' relaxations, the points of both curves, and the searches for lower electronic states (144 atoms): 384 s on one H200.", "HISS relaxation of the perfect supercell, and band edges in the primitive cell, in our DFT code (144 atoms): 49 s on one H200.", "r²SCAN in our DFT code: both charges' relaxations, the points of both curves, and the searches for lower electronic states (144 atoms): 1,287 s on 32 vCPUs (AMD EPYC).", "r²SCAN relaxation of the perfect supercell, and band edges in the primitive cell, in our DFT code (144 atoms): 20 s on 32 vCPUs (AMD EPYC)."]}